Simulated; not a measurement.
{"formula": "Ag4Au4In", "space_group": "I4/mmm", "property": "plasma frequency and Fermi velocity", "method": {"name": "r²SCAN", "program": "The DFT code and BoltzTraP2 26.3.1", "known_error": "In our tests on 28 metals, its plasma frequencies missed the measured ones by 13% in the median and were mostly too high, most of all in the magnets Fe and FeSn, at 1.7 and 2.6 times the measured."}, "notes": ["BoltzTraP2 interpolated the bands from 5832 irreducible k-points. The sums over the Fermi surface are at 300 K, without spin–orbit coupling. The plasma frequency is Drude's, unscreened. All electrons are taken to have one mean free path λ, which isn't calculated. Correlations that make electrons heavier are left out."], "values": {"plasma_frequency_eV": 7.48, "rms_fermi_velocity_1e5_m_per_s": 11.8, "resistivity_times_mean_free_path_1e-16_ohm_m2": 10.7, "lowest_plasma_frequency_eV": 7.46, "highest_plasma_frequency_eV": 7.51, "resistivity_times_mean_free_path_along_best_axis_1e-16_ohm_m2": 10.6, "resistivity_times_mean_free_path_along_worst_axis_1e-16_ohm_m2": 10.7}, "structure": {"cell": {"a": 8.843, "c": 4.104}, "sites": [["Ag", "8i", 0.3363, 0, 0], ["Au", "8h", 0.3319, 0.3319, 0], ["In", "2a", 0, 0, 0]], "relaxed_in": "r²SCAN", "starting_structure": "a calculated one from the Alexandria database"}, "ground_state": {"method": "r²SCAN", "program": "dft", "energy_above_hull_meV_per_atom": 20, "magnetic_order": "none"}, "notes_on_the_results": {"notes": ["The plasma frequency is 7.46 eV in the ab plane and 7.51 along c, with a root mean square of 7.48. On their own k-mesh, these sums have 0.28 states per eV and atom at the Fermi level.", "The resistivity times λ is 10.7 × 10⁻¹⁶ Ω m² in the ab plane and 10.6 along c, with a harmonic mean of 10.7."]}, "run_times": {"this_property": ["r²SCAN single point with band energies (9 atoms, 320 k-points, bands at 78 k-points): 18 s on 4 vCPUs (AMD EPYC).", "r²SCAN single point with band energies, 18 runs (9 atoms, 320 k-points): from 12 s (bands at 134 k-points) to 27 s (bands at 833 k-points) on 16 vCPUs (AMD EPYC), summing to 5.7 min.", "BoltzTraP2, band interpolation and Boltzmann transport, 5 runs (9 atoms, 5 bands): from 8 s (78 irreducible k-points) to 38 s (2,112 irreducible k-points) on 4 vCPUs (AMD EPYC), summing to 79 s.", "BoltzTraP2, band interpolation and Boltzmann transport (9 atoms, 5 bands, 5,832 irreducible k-points): 4.4 min on 32 vCPUs (AMD EPYC).", "Together these used 4.0 vCPU-hours."]}}